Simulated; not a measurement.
{"formula": "BeMnGa4Se8", "space_group": "P-4", "property": "refractive index and optical absorption", "method": {"name": "r²SCAN by independent particles, moved to HSE06's gap, without excitons, local fields, phonons or spin–orbit coupling", "program": "dft", "known_error": "We have no test on magnets, and in our tests on 54 other crystals with direct gaps over 1.2 eV, it missed the refractive index measured below the gap by 3% on average."}, "notes": ["In a magnet one shift for all transitions is crude, and those within an ion's own shell, which colour many such crystals, are missing.", "The onsets share the error of HSE06's gap. In our tests on eight chalcogenides of divalent manganese, HSE06 missed the measured gap by 0.3 eV on average, and was about 1 eV too narrow in the one oxide.", "The remaining notes are on the crystal's structure and ground state.", "r²SCAN can choose the wrong magnetic order, or give one to a crystal that really has none."], "caution": "Some of these results are doubtful; see the notes after them.", "values": {"refractive_index_at_long_wavelengths": 2.54, "electronic_permittivity": 6.47, "refractive_index_at_589_nm": 2.73, "birefringence_at_long_wavelengths": 0.001, "birefringence_at_589_nm": 0.003, "abbe_number": null, "onset_of_direct_absorption_at_1_per_μm_eV": 2.73, "onset_above_band_gap_eV": 0.04, "onset_of_direct_absorption_at_10_per_μm_eV": 3.26, "direct_absorption_at_589_nm_per_μm": 0, "efficiency_of_an_ideal_solar_cell_0.5_μm_thick_by_direct_absorption_percent": 8.1}, "structure": {"cell": {"a": 5.509, "c": 10.943}, "sites": [["Be", "1a", 0, 0, 0], ["Mn", "1d", 0.5, 0.5, 0.5], ["Ga", "1b", 0, 0, 0.5], ["Ga", "1c", 0.5, 0.5, 0], ["Ga", "2g", 0, 0.5, 0.2436], ["Se", "4h", 0.2298, 0.2494, 0.8776], ["Se", "4h", 0.2314, 0.7449, 0.6374]], "relaxed_in": "r²SCAN", "starting_structure": "a calculated one, made by putting other elements into a structure from the Materials Project or the Crystallography Open Database and relaxing it with the learned potential PET-OMat"}, "ground_state": {"method": "r²SCAN", "program": "dft", "energy_above_hull_meV_per_atom": 11, "magnetic_order": "antiferromagnetic"}, "notes_on_the_results": {"notes": ["Every transition is moved up by 0.61 eV, which makes the least direct gap 2.69 eV, as in HSE06. That is also its band gap.", "The transition across r²SCAN's least direct gap is allowed: its Kane energy 2|p|²/m is 3.24 eV, as a mean over polarisations (2.6 across c and 4.4 along c). That is summed over the 2 transitions within about 0.03 eV of the lowest. Another strong transition lies only 0.08 eV higher, and isn't counted.", "The polarisations' onsets lie close together: their spread, from where one reaches 1 per μm to where all do, is 0.07 eV.", "Up to 10 eV, the mean ε₂, smoothed by 0.1 eV, has a peak of 9.7 at 6.7 eV.", "The mean index rises by 0.1865 from 656 to 486 nm, for an Abbe number of 9.3, which doesn't count, since the crystal absorbs at or near those wavelengths.", "Sunlight (AM1.5G) offers 4.1 mA/cm² above the band gap of 2.69 eV, of which a film 500 nm thick on a mirror, with no reflection at its front, absorbs 3.7. With only the radiative loss of a perfect absorber with that gap, a film's efficiency would be 8.1%.", "The order of its spins splits polarisations that the given structure makes alike, so the spread of the onsets is unsure, and the birefringence may owe something to that order.", "The remaining notes are on the crystal's structure and ground state.", "Without a U, the gap in r²SCAN of a compound with moments on an open d shell can be several times too narrow."]}, "run_times": {"this_property": ["HSE06 single point with band energies (28 atoms, 10 k-points, bands at 5 k-points, spin-polarised): 2.6 min on 32 vCPUs (Intel Xeon).", "r²SCAN single point with independent-particle optics (28 atoms, 64 k-points, 329 bands, k·p interpolation between the k-points, spin-polarised): 6.9 min on 16 vCPUs (Intel Xeon).", "r²SCAN single point with independent-particle optics (28 atoms, 64 k-points, 1 k-point for the optics, 58 empty bands, spin-polarised): 6.3 min on 16 vCPUs (Intel Xeon).", "Together these used 4.9 vCPU-hours."]}}